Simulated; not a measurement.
{"formula": "Fe5O2F8", "space_group": "P2_1", "property": "altermagnetism and spin splitting", "method": {"name": "r²SCAN+U (U = 2.5 eV on Fe)", "program": "dft", "known_error": "Its classing of a given order agreed with a second analysis for all 137 antiferromagnets in our tests, and r²SCAN overstated the largest splitting by 40% in the one metal that we set against photoemission (Yang et al., arXiv:2405.12575)."}, "notes": ["These values belong to the calculated collinear order, which may well not be the real one, and another order would have others.", "The remaining notes are on the crystal's structure and ground state.", "In our tests on five chlorides and bromides, the gap in r²SCAN with a U was up to 1.5 eV too narrow. We have tested no fluoride, whose gap may be several eV too narrow.", "r²SCAN+U can choose the wrong magnetic order, or give one to a crystal that really has none."], "values": {"is_altermagnet": true, "largest_spin_moment_within_a_sphere_μB": 3.86, "wave_type": "d", "mean_splitting_in_the_top_1_eV_of_filled_states_eV": 0.003, "mean_splitting_in_the_bottom_1_eV_of_empty_states_eV": 0.002, "largest_splitting_in_those_filled_states_eV": 0.014, "is_clearly_below_other_sorts_of_order": false, "best_other_order_less_best_altermagnet_meV_per_magnetic_atom": null}, "structure": {"cell": {"a": 7.902, "b": 4.706, "c": 9.896, "beta": 107.33}, "sites": [["Fe", "2a", 0.0394, 0, 0.163], ["Fe", "2a", 0.156, 0.4341, 0.4472], ["Fe", "2a", 0.251, 0.9388, 0.755], ["Fe", "2a", 0.3364, 0.474, 0.0404], ["Fe", "2a", 0.4309, 0.9642, 0.3477], ["O", "2a", 0.1848, 0.6695, 0.8614], ["O", "2a", 0.1951, 0.163, 0.3184], ["F", "2a", 0.0299, 0.1708, 0.7283], ["F", "2a", 0.0941, 0.246, 0.0133], ["F", "2a", 0.1109, 0.7663, 0.5691], ["F", "2a", 0.2631, 0.7557, 0.1617], ["F", "2a", 0.32, 0.2493, 0.6412], ["F", "2a", 0.3967, 0.6482, 0.4715], ["F", "2a", 0.4056, 0.1583, 0.9264], ["F", "2a", 0.4894, 0.7681, 0.7738]], "relaxed_in": "r²SCAN+U (U = 2.5 eV on Fe)", "starting_structure": "a calculated one from the Materials Project"}, "ground_state": {"method": "r²SCAN+U", "program": "dft", "energy_above_hull_meV_per_atom": 37, "magnetic_order": "antiferromagnetic"}, "notes_on_the_results": {"notes": ["In the calculated order, spins are parallel out to 3.29 Å, and opposed in all of the Fe1–Fe3 pairs at 3.36 Å and in all of the Fe1–Fe2 pairs at 3.38 Å. An element's sites are numbered as they come in the structure. The real crystal's pattern can be another.", "It is an altermagnet, of d-wave type. No translation or inversion takes one spin's atoms to the other's, but a twofold screw rotation does. So the two spins' bands are split, with a sign that changes across two surfaces through Γ. Of the orders that were searched, the best that isn't an altermagnet came out no higher than it. An order that alternates from cell to cell is no altermagnet. For each of the 7 distinct ways to double the cell, the one that is most like this order was also run, with no atom moved from this order's own relaxed structure. The lowest of those, which alternates across the (100) planes, lies 9.8 meV per Fe higher.", "The splittings leave out spin–orbit coupling, and are between each band and the same band of the other spin at its k-point. A mean splitting is over a mesh of 251 k-points that is skewed to keep off the planes where symmetry allows no splitting. The largest splitting found in the top 1 eV of the filled states is 0.014 eV, between −0.02 and −0.01 eV from the valence top, at a point near k = (0.2, 0.25, 0). Bands are paired in order of energy, which understates a splitting where they cross. Here k is in the reciprocal axes of the conventional cell."]}, "run_times": {"this_property": ["r²SCAN+U single point with band energies (30 atoms, 120 k-points, bands at 125 k-points, spin-polarised): 82 s on 16 vCPUs (AMD EPYC).", "r²SCAN+U single point, 8 runs (spin-polarised): from 46 s (30 atoms, 64 k-points) to 2.4 min (60 atoms, 32 k-points) on 16 vCPUs (AMD EPYC), summing to 14 min.", "Together these used 4.0 vCPU-hours."]}}